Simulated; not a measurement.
{"formula": "BaCaMgSbP", "space_group": "Cmc2_1", "property": "second-order optical susceptibility", "method": {"name": "r²SCAN perturbation theory to third order, for the electrons at low frequency with the ions held, on the structure from r²SCAN+rVV10", "program": "The DFT code, with our own scripts for the figures over directions", "known_error": "In our tests on CdTe, ZnGeP₂, GaAs and ZnO, whose gaps in r²SCAN are under 1.5 eV, the largest entries were 1.2, 1.2, 1.35 and 3.2 times those measured with infrared light (ZnO's by Zu et al., arXiv:2304.14532), and a smaller entry was far rougher."}, "notes": ["The response has local fields but no excitons, and keeps r²SCAN's own gap, which is about 1.1 eV on its k-mesh, though a mesh can miss the band edges.", "d is half of χ⁽²⁾, in Voigt's notation with x, y and z along a, b and c. Symmetry, and Kleinman's at low frequency, gives the entries that aren't listed, and all change sign in the inverted crystal.", "A powder's d is Kurtz and Perry's root mean square over orientations, which ignores phase matching. The largest d is a size, without its sign.", "The values leave out spin–orbit coupling.", "The remaining notes are on the crystal's structure and ground state.", "Without spin–orbit coupling, a narrow gap in r²SCAN+rVV10 of a compound of Sb, Te, Hg or Tl can be too wide as well as too narrow."], "structure": {"cell": {"a": 4.514, "b": 17.364, "c": 7.668}, "sites": [["Ba", "4a", 0, 0.2166, 0], ["Ca", "4a", 0, 0.0333, 0.3654], ["Mg", "4a", 0, 0.4073, 0.1951], ["Sb", "4a", 0, 0.4344, 0.5741], ["P", "4a", 0, 0.1574, 0.6087]], "relaxed_in": "r²SCAN+rVV10", "starting_structure": "a calculated one from the Open Quantum Materials Database"}, "values": {"powder_d_pm_per_V": 14.3, "largest_d_with_pump_and_harmonic_polarised_alike_pm_per_V": 34.5, "light_polarised_for_that_d": "along c", "d_pm_per_V": {"d33": -34.5, "d31": 1.88, "d32": 1.24}, "refractive_indices_for_light_polarised": {"along a": 2.858, "along b": 2.867, "along c": 2.89}, "miller_ratio_pm_per_V": 0.038}, "ground_state": {"method": "r²SCAN+rVV10", "program": "dft", "energy_above_hull_meV_per_atom": 21, "magnetic_order": "none"}, "notes_on_the_results": {"notes": ["Miller's ratio is the powder's d over the cube of the mean linear susceptibility. The run bounds its own numerical error at 0.22 pm/V in an entry of d."]}, "run_times": {"this_property": ["r²SCAN DFPT Raman tensors and χ⁽²⁾ with their ground state (10 atoms, 75 k-points, 486-point k-mesh for the density and further k-points of its own for the field's response): 5.1 min on 16 vCPUs (AMD EPYC)."]}}